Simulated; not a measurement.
{"formula": "Ag2CoScF7", "space_group": "Imma", "property": "a calculation that gave no result", "of": {"calculation": "a slab", "settings": {"faces": 3, "most_electrons": 3000, "hybrid_electrons": 1650, "states": true, "thickness": 12, "hybrid": true}, "face": "(1 1 0)", "cut": "1 of 2"}, "method": {"name": "a slab, for the crystal as relaxed in r²SCAN+U (U = 2.3 eV on Co)", "program": "dft"}, "notes": ["The remaining notes are on the crystal's structure and ground state.", "In our tests on five chlorides and bromides, the gap in r²SCAN with a U was up to 1.5 eV too narrow. We have tested no fluoride, whose gap may be several eV too narrow.", "r²SCAN+U can choose the wrong magnetic order, or give one to a crystal that really has none."], "structure": {"cell": {"a": 7.486, "b": 10.544, "c": 7.804}, "sites": [["Ag", "4a", 0, 0, 0], ["Ag", "4c", 0.25, 0.25, 0.25], ["Co", "4d", 0.25, 0.25, 0.75], ["Sc", "4b", 0, 0, 0.5], ["F", "4e", 0, 0.25, 0.8369], ["F", "8h", 0, 0.0941, 0.271], ["F", "16j", 0.1982, 0.1186, 0.5646]], "relaxed_in": "r²SCAN+U (U = 2.3 eV on Co)", "starting_structure": "a calculated one from the Materials Cloud three-dimensional crystals database, as copied in the data set Massive Atomic Diversity"}, "ground_state": {"method": "r²SCAN+U", "program": "dft", "energy_above_hull_meV_per_atom": 19, "magnetic_order": "antiferromagnetic"}, "notes_on_the_results": {"notes": ["The slab of (1 1 0) gave no values. A run needed more time or memory than it was given."]}, "run_times": {"this_calculation": ["The learned potential PET-OMat, first guess at the structure, which DFT may not use (22 atoms): 8 s on 4 vCPUs (AMD EPYC).", "The learned potential PET-OMat, screening and relaxations of candidate slabs, 4 runs: from 2.9 min (at most 96 atoms, 1 face) to 14 min (at most 96 atoms, 11 faces) on 16 vCPUs (AMD EPYC), summing to 24 min.", "r²SCAN+U single point, 10 runs (spin-polarised): from 20 s (22 atoms, 42 k-points) to 14 min (132 atoms, 6 k-points, cell with vacuum) on 16 vCPUs, summing to 40 min.", "r²SCAN+U single point, 2 runs (22 atoms, 36 k-points, spin-polarised): 48 to 70 s each on 4 vCPUs (Intel Xeon).", "r²SCAN+U relaxation in a fixed cell, 7 runs (spin-polarised): from 81 s (22 atoms, 36 k-points, 6 steps) to 38 min (88 atoms, 6 k-points, cell with vacuum, 20 steps) on 16 vCPUs (Intel Xeon), summing to 91 min.", "r²SCAN+U single point, with its SCF unconverged, 2 runs (66 atoms, 64 k-points, spin-polarised, cell with vacuum): 1.9 to 3.7 h each on 32 vCPUs (Intel Xeon).", "r²SCAN+U single point, out of memory (66 atoms, 64 k-points, spin-polarised, cell with vacuum): 20 s on 32 vCPUs (Intel Xeon).", "r²SCAN+U single point with band energies (110 atoms, 6 k-points, bands at 17 k-points, spin-polarised, cell with vacuum): 13 min on 16 vCPUs (Intel Xeon).", "r²SCAN+U single point with band energies (22 atoms, 3×3×3 k-mesh, bands at 1 k-point, spin-polarised): 24 s on 4 vCPUs (Intel Xeon).", "HSE06 single point with band energies (22 atoms, 3×3×3 k-mesh, bands at 1 k-point, spin-polarised): 66 s on 16 vCPUs (AMD EPYC).", "Together these used 224 vCPU-hours."]}}